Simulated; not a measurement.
{"formula": "PrCuO2", "space_group": "R-3m", "property": "orbital make-up of the electronic states", "method": {"name": "r²SCAN, with Löwdin's projections of the states", "program": "our DFT code", "known_error": "In our tests on 61 crystals, our DFT code and VASP agreed within 0.05 eV on a centre and 1 point on a share nine times in ten, but another choice of orbitals often changes a share by 10 to 60% of itself, and typically moves a centre by 0.1 eV, or by 0.3 for an early metal's d and 0.7 for a metal's p."}, "notes": ["Our DFT code projects the states on free atoms' orbitals, made orthogonal by Löwdin's method, and our own script averages over energy, so counts and shares are approximate.", "A shell's centre is the mean energy of the middle 80% of its filled states, over all its element's atoms, and its marks are the means around their 10% and 90% points. Its count includes its share of the bonds, so a formally empty shell has one too.", "What a shell has below the lowest energy that is counted, as in the 2s bands of N, O and F, is left out, so its count can be short.", "Energies are from the valence-band top, and states are counted down to −12 eV. A shell may have gaps between its marks, so its centre is a mean and needn't be a level. Weight in a distant band can pull a mark far out, and the centre too.", "The shares of the highest filled and the lowest empty state are means over any states that are degenerate with them. Those within 0.3 eV can differ, since a flatter band nearby can outweigh that state.", "The rest of the states lies in shells that aren't named, such as most elements' outer s, or in no orbital, as between the atoms. Most metals' empty p shells aren't projected on, so their neighbours' counts and shares take in part of that weight.", "The d shell of Pr is wide enough to take in part of the neighbours' states, so its weight in the filled states can be too high.", "The remaining notes are on the crystal's structure and ground state.", "Pr is calculated as trivalent, with its 4f electrons held in the core, so their moment and levels are left out. Its PAW file is pslibrary's, regenerated with an added f projector that was set by agreement with VASP.", "r²SCAN binds monovalent Cu in oxides too weakly against divalent Cu and the metal, by about 0.1 eV for each Cu atom in our test against measurement. So it makes Cu₂O unstable against CuO and Cu, though the real one is stable. Pr's filled 4f level can really lie above the anions' bands, and narrow the gap greatly.", "r²SCAN puts Cu's and Ag's filled d levels too high, so such a compound's gap is typically 0.8 to 1.5 eV too narrow, and can close."], "values": {"filled_shells": {"Pr 5d": {"electrons_per_atom": 1.2, "centre_eV": -3.39, "lower_mark_eV": -4.9, "upper_mark_eV": -0.7}, "Cu 3d": {"electrons_per_atom": 9.5, "centre_eV": -1.07, "lower_mark_eV": -3.5, "upper_mark_eV": -0.2}, "O 2p": {"electrons_per_atom": 5.0, "centre_eV": -3.29, "lower_mark_eV": -4.8, "upper_mark_eV": -1.1}}, "shares_within_0.3_eV_of_the_valence_band_top_percent": {"Cu 3d": 65, "O 2p": 28, "Pr 5d": 2, "the rest": 5}, "shares_within_0.3_eV_of_the_conduction_band_bottom_percent": {"Pr 5d": 57, "O 2p": 9, "Cu 3d": 2, "the rest": 31}, "shares_of_the_highest_filled_state_percent": {"Cu 3d": 59, "O 2p": 39, "the rest": 2}, "shares_of_the_lowest_empty_state_percent": {"Pr 5d": 60, "O 2p": 9, "the rest": 30}}, "structure": {"cell": {"a": 3.796, "c": 17.014}, "sites": [["Pr", "3a", 0, 0, 0], ["Cu", "3b", 0, 0, 0.5], ["O", "6c", 0, 0, 0.3944]], "relaxed_in": "r²SCAN", "starting_structure": "a measured one from the Crystallography Open Database"}, "ground_state": {"method": "r²SCAN", "program": "our DFT code", "energy_above_hull_meV_per_atom": 35, "magnetic_order_without_4f_moments": "none"}, "run_times": {"this_property": ["Our DFT code, r²SCAN single point with density of states (4 atoms, 8×8×8 k-mesh, 17×17×17 k-mesh for the density of states): 20 s on 4 vCPUs (AMD EPYC)."]}}